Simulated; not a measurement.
{"formula": "PtAg", "space_group": "R-3m", "property": "optical response and colour of a metal", "method": {"name": "r²SCAN", "program": "dft", "known_error": "In our tests on 21 metals, its reflectance near 633 nm missed the measured one by 4 percentage points in the median, but by 19 to 28 in copper, TiN and AuAl₂, and in an earlier test by 38 in VN."}, "notes": ["The spectrum is that of independent particles, without local fields or spin–orbit coupling. The free electrons' damping isn't calculated, but taken as 0.1 eV. The transitions between bands are smeared by 0.1 eV, and their lifetimes, which would smooth peaks and dips, are left out.", "A reflectance is a flat surface's at normal incidence, and the colour is that of its mirror reflection in daylight. They and ε are means over polarisations. The film is free-standing and has that mean ε, and the sunlight is AM1.5G. The sphere is far smaller than the wavelength, and a value for a range is a mean over photon energy.", "r²SCAN puts the filled d bands of Ag too high, so any transitions from them begin too low, in a true metal by some tenths of an eV.", "The lowest plasmon is taken as the first energy at which ε₁ rises through zero with an ε₂ under 2, or under 5 if that zero is sharp. The strongest peak of energy loss can lie far higher. Over 8 eV ε₁ often grazes zero, so the plasmon can be many eV wide, and another zero could have counted. Its energy hasn't been tested against measurement."], "structure": {"cell": {"a": 2.791, "c": 14.241}, "sites": [["Pt", "3a", 0, 0, 0], ["Ag", "3b", 0, 0, 0.5]], "relaxed_in": "r²SCAN", "starting_structure": "a calculated one from the Materials Project"}, "values": {"unscreened_plasma_energy_of_free_electrons_eV": 7.14, "least_unscreened_plasma_energy_over_polarisations_eV": 5.54, "polarisation_of_plasmon_and_onset": "across c", "lowest_plasmon_eV": 23.57, "interband_onset_eV": null, "reflectance_percent": {"450 nm": 51, "550 nm": 59, "633 nm": 65, "650 nm": 66}, "permittivity_at_633_nm": {"ε1": -8.7, "ε2": 15}, "interband_ε2": {"0.5 eV": 28, "0.75 eV": 23, "1 eV": 29, "1.25 eV": 23, "1.5 eV": 18, "2 eV": 14, "3 eV": 11, "5 eV": 5.2}, "plasmonic_quality_−ε1/ε2_at_633_nm": 0.59, "colour_CIELAB": {"L*": 82, "a*": 2, "b*": 8, "C*": 8}, "sunlight_absorbed_by_an_opaque_piece_percent": 31, "daylight_through_a_10_nm_film_percent": 31, "width_of_hyperbolic_range_eV": 0.0, "absorption_of_a_small_sphere_in_water_um2_per_um3": {"400 to 700 nm": 21, "700 to 1350 nm": 3.8}, "mean_interband_ε2_from_800_to_2500_nm": 24}, "ground_state": {"method": "r²SCAN", "program": "dft", "energy_above_hull_meV_per_atom": 0, "magnetic_order": "none"}, "notes_on_the_results": {"notes": ["The free electrons' plasma energy is 7.14 eV (7.8 across c and 5.5 along c). The plasmon is given for light polarised across c, where the crystal conducts best. That polarisation's ε₁ first rises through zero at 5.75 eV, but with an ε₂ of 4.6 that is too damped to count as a plasmon. With such a loss a zero counts only if its width is under a fifth of its energy, and this one's width is more than that energy. The lowest zero that is sharp, or has little loss, is the plasmon at 23.57 eV.", "Up to 8 eV, the mean ε₂ of the transitions between bands has local peaks of 28 at 0.5 eV and 29 at 1.0 eV. For light polarised across c, the ε₂ of the transitions between bands is already over 1 at 0.3 eV, the lowest energy that is looked at, so no onset is given. A clear window, in which it stays under 1 just above the plasmon, is looked for only where the plasmon lies under 5 eV.", "At 633 nm, depending on the polarisation, it reflects 69% across c and 59% along c, a contrast of 10 points.", "The absorption of a small sphere of it in water has no strong, clear peak between 0.5 and 5 eV, but rises to 88 μm² per μm³ by 5 eV. The sphere's plasmon needs ε₁ near −3.5 and a small ε₂.", "From 6.50 eV to 7.38 eV, ε₁ is negative for one polarisation and positive for another, and that is the widest of several such stretches. But to count as hyperbolic it has to be larger in size than ε₂ in both, and no such range is 0.05 eV wide. Within that stretch it comes nearest at 6.97 eV, where ε is −0.10 + 4.3i across c and 0.08 + 3.5i along c."]}, "run_times": {"this_property": ["r²SCAN single point with independent-particle optics (2 atoms, 2,048 k-points, 16 empty bands): 9.6 min on 4 vCPUs (AMD EPYC)."]}}